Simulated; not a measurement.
{"formula": "CdZnO2", "space_group": "Pna2_1", "property": "piezoelectric response", "method": {"name": "r²SCAN, from the Berry phases and stresses of strained cells, the Born charges and the vibrations at Γ, at 0 K", "program": "dft", "known_error": "In our tests of r²SCAN on three crystals like wurtzite, d₃₃ was 2 to 20% from the measured one, and a soft crystal's coefficients, or those whose electrons' and atoms' parts largely cancel, can be much further off."}, "notes": ["The coefficients are the independent ones of one domain, in Voigt's notation, with x along a and y in the plane of a and b. e is for a held strain, and d for a free crystal.", "The remaining notes are on the crystal's structure and ground state.", "The gap of an oxide of Zn, Cd, In or tetravalent Sn in r²SCAN is often half the real one."], "caution": "The crystal's structure or ground state is in some doubt; see the notes after the results.", "values": {"largest_longitudinal_e_C_per_m2": 1.45, "largest_longitudinal_d_pC_per_N": 23.8, "largest_shear_d_pC_per_N": 32.3, "size_of_hydrostatic_d_pC_per_N": 1.5, "largest_longitudinal_g_mV_m_per_N": 156, "largest_thickness_coupling_k2_percent": 11.3, "largest_shear_thickness_coupling_k2_percent": 23.6, "largest_clamped_film_e31f_C_per_m2": 1.69, "largest_harvesting_figure_GPa": 24.5, "e_C_per_m2": {"e15": -0.54, "e24": -0.52, "e31": -0.64, "e32": -0.7, "e33": 1.45}, "d_pC_per_N": {"d15": -21.5, "d24": -18.7, "d31": -9.4, "d32": -12.9, "d33": 23.8}, "elastic_constants_GPa": {"C11": 163, "C12": 119, "C13": 101, "C22": 170, "C23": 109, "C33": 160, "C44": 27.7, "C55": 25.0, "C66": 27.4}}, "structure": {"cell": {"a": 5.896, "b": 6.891, "c": 5.452}, "sites": [["Cd", "4a", 0.0898, 0.1229, 0], ["Zn", "4a", 0.0765, 0.6266, 0.0028], ["O", "4a", 0.0614, 0.6076, 0.3634], ["O", "4a", 0.1004, 0.1423, 0.4069]], "relaxed_in": "r²SCAN", "starting_structure": "a calculated one from the Alexandria database"}, "ground_state": {"method": "r²SCAN", "program": "dft", "energy_above_hull_meV_per_atom": 41, "magnetic_order": "none"}, "notes_on_the_results": {"notes": ["The longitudinal e is largest in size along c, at +1.45 C/m². Of that, −0.65 comes from the electrons with the atoms held, and +2.10 from the atoms' shifts, to which the vibration at 333 cm⁻¹ (85% O, by kinetic energy) gives +1.79.", "A plate's most nearly longitudinal thickness vibration has a coupling k² of up to 11.3%, with the plate's normal along c. Along it, the static permittivity with the cell held is 11.6, and the stiffness against stretching is 160 GPa. A shear thickness vibration's k² is up to 23.6%, with the normal along (x, y, z) = (0.00, 0.55, 0.84). Its motion is along (x, y, z) = (0.00, 0.84, −0.54), with an e of 0.93 C/m² in size and a stiffness at zero field of 27.8 GPa. The static permittivity along that normal is 11.3.", "In a film that its substrate holds in the plane, the transverse coefficient e₃₁,f, which is the charge on its faces for a stretch in the plane, is up to 1.69 C/m² in size, with the film's normal along c. With that normal, e₃₁,f is −1.69 C/m² for a stretch along (x, y, z) = (0.00, 1.00, 0.00), against −1.56 for one across that. Of the −1.69, +0.78 comes from the electrons with the atoms held, and −2.47 from the atoms' shifts, to which the vibration at 333 cm⁻¹ (85% O, by kinetic energy) gives −2.15. The harvesting figure e₃₁,f²/ε is up to 24.5 GPa, with the normal along c, where the film's relative permittivity is 13.1.", "In size, the largest longitudinal d is 23.8 pC/N, along c. The largest voltage coefficient g of a plate with electrodes on its faces, which is d over the free crystal's permittivity, both along its normal, is 156 mV m/N, along c. The largest shear coefficient of any cut is 32.3 pC/N in size, with the field along (x, y, z) = (0.00, 0.53, 0.85), and the shear in a plane that contains the field. The hydrostatic coefficient, which is the polarisation that an equal pressure on all sides gives, is 1.5 pC/N in size. For a field along the polar axis, in whichever sense gives the larger result, the least of the three principal strain coefficients is −12.9 pC/N.", "The remaining notes are on the crystal's structure and ground state.", "Learned potentials relaxed some other structures of this formula and put them higher, and DFT didn't calculate them, so one may still be lower."]}, "run_times": {"this_property": ["r²SCAN DFPT Γ-point phonons, permittivity and Born charges with their ground state (16 atoms, 160 k-points, further k-points of its own for the field's response): 6.5 min on 16 vCPUs (AMD EPYC).", "r²SCAN single point with Berry-phase polarisation, 7 runs (16 atoms, 504 k-points): 60 s to 2.5 min each on 16 vCPUs (AMD EPYC), summing to 12 min.", "Together these used 4.9 vCPU-hours."]}}